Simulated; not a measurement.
{"step": "AlH(dmap)* → Al(dmap)* + H*", "abbreviations": {"dmap": "1-dimethylamino-2-propoxide, C5H12NO"}, "face": "NiAl(100)", "about": "Part of a network of reactions for the thermal atomic layer deposition of NiAl on itself. The slab was cut from the crystal at rev-vdW-DF2's lattice (a = 2.881 Å), and is 8.6 Å thick, with its lowest 57% of atoms held and Al outermost. In rev-vdW-DF2 its surface energy is 26% above that of the lowest face that was tried, (110), at chemical potentials midway between those of the film's equilibria with its two neighbouring solids. In rev-vdW-DF2's tests of this slab with Cl, CO and an adatom, a finer k-mesh than the energies' moved an energy of adsorption by up to 0.02 eV (1.4%), a wider cell (where the site was the same) by 0.007 eV (0.4%), and more held layers by 0.03 eV (1.9%), where the percentages are of those energies' mean size.", "method": "Plane-wave PAW DFT in our DFT code. rev-vdW-DF2 made the structures and vibrations, from starts that learned potentials proposed, and r²SCAN+rVV10, optB88-vdW and RPBE are single points on those structures. optB88-vdW is close kin to rev-vdW-DF2, so their agreement shows little, and RPBE has no dispersion, so it binds large fragments too weakly. A star marks what is adsorbed. Each fragment is alone in its cell on a clean face, where a film that grows is crowded and rough. Energies are electronic, with no zero-point energy unless they say so. The slab is Al48Ni36, with its lowest 48 atoms held, in a cell of 1.00 nm² by 27.5 Å, with a dipole correction. Its k-mesh is 2×2 shifted for structures and 3×3 shifted for energies, which are extrapolated from a Gaussian smearing of 0.2 eV. Each energy had a search for lower electronic states. rev-vdW-DF2's also tested for a magnet, and the other methods have spin only where it found one. Wavenumbers are with the slab held still, so by the reduced mass the stretch of a bond to one of its atoms is too low, by up to about half where that atom is much the lighter. Reactants and products are each at their lowest found, and apart, from runs that aren't among those timed here. Atoms count as bonded within 1.22 times the sum of their covalent radii plus 0.1 Å, and hollows of different stacking aren't told apart.", "search": "The learned potential PET-MAD began 18 scans and 40 guesses with the bonds half made, and refined the lowest, which it also tried at 24 other places. Another learned potential climbed from 32 copies of the lowest tops. DFT tried 2 of the lowest paths, and a lower one may exist. Moves between sites and conformers are taken to be faster than the step. One calculator jumped between all these structures, which is the likely cause of any warning on its trajectory's energy.", "known_errors": ["Against 15 barriers of small molecules on Ru, Rh, Ir and NiAl, derived from measurements (three are those of functionals that match molecular beams, one of them RPBE), the mean absolute error was 0.41 eV (46% of the mean size) in rev-vdW-DF2, 0.50 (55%) in r²SCAN+rVV10, 0.35 (39%) in optB88-vdW and 0.16 (18%) in RPBE. On average rev-vdW-DF2 put the 7 from the gas 0.56 eV (77%) too low, the 5 splittings on the surface 0.29 eV (31%) too low and the 3 recombinations 0.28 eV (22%) too high. In rev-vdW-DF2, 29 differences between them of over 0.2 eV (0.87 on average) were 58% off, and 86% had the right sign. So rev-vdW-DF2 missed our pass mark (0.2 eV and 25%, with differences under 50% off and 85% right in sign). RPBE met it. Trends between faces are barely tested. No measured case had a halogen, a precursor or a large ligand, or was on Mo or a silicide.", "In all 26 whole reactions that were checked against tabulated enthalpies (of metal halides, carbonyls and RuO₄), all four methods put the way from the gaseous precursor to the film too far uphill, by a mean 1.6 to 1.9 eV a molecule (47% to 57% of the mean size). Their spread doesn't show this error, and how it's shared among the steps is unknown.", "A random 162 steps were searched again on PET-MAD alone, about three times as hard and from another seed. In rev-vdW-DF2 its top was over 0.1 eV lower (about 14% of a typical barrier) in 24, and that much higher in 11. Only 10 of the lower ones were converged saddles that lead to the products, and those were at most 0.5 eV lower.", "As a test of the program alone, VASP made r²SCAN+rVV10 single points on the same structures for 1099 steps of smaller fragments without spin. Its barriers differed from our DFT code's by a mean 0.004 eV (0.6% of their mean size), and by at most 0.03."], "outcome": "The top is a saddle that was converged on DFT's forces, with a negative curvature along its mode. DFT relaxations from its two sides gave the structures before and after it. Those could stop at 0.05 eV/Å, so either may be a shelf and no true minimum.", "top_above_the_reactants_eV": {"rev-vdW-DF2": 0.38, "r²SCAN+rVV10": 0.47, "optB88-vdW": 0.38, "RPBE": 0.33, "range": "0.14 eV, 36% of their mean size (0.09 eV without RPBE)"}, "reaction_energy_eV": {"rev-vdW-DF2": -0.03, "r²SCAN+rVV10": 0.01, "optB88-vdW": -0.04, "RPBE": -0.11, "range": "0.12 eV, of values near zero (0.05 eV without RPBE)", "signs": "too near zero to tell"}, "rates": {"about": "By transition-state theory, at kT/h over the highest in free energy of the top and the two sides, with no tunnelling, diffusion or count of equivalent paths. Where two fragments meet, a constant is per site, and is to be multiplied by both coverages. The adsorbate's atoms vibrate harmonically on a rigid slab, with imaginary modes and those under 50 cm⁻¹ raised to that, which understates the entropy of what is loosely bound.", "°C": [200, 300, 400], "forward": {"rev-vdW-DF2_zero_point_change_to_the_top_eV": -0.07, "rev-vdW-DF2_prefactor_over_the_top_at_300_°C_per_s": "1.4e+13", "log10_rate_constant_per_s": {"rev-vdW-DF2": [9.7, 10.3, 10.8], "r²SCAN+rVV10": [8.8, 9.6, 10.2], "optB88-vdW": [9.7, 10.4, 10.9], "RPBE": [10.3, 10.8, 11.2], "range": [1.5, 1.2, 1.0], "range_without_RPBE": [0.9, 0.8, 0.7]}}, "backward": {"rev-vdW-DF2_zero_point_change_to_the_top_eV": -0.04, "rev-vdW-DF2_prefactor_over_the_top_at_300_°C_per_s": "7.2e+12", "log10_rate_constant_per_s": {"rev-vdW-DF2": [8.8, 9.5, 10.0], "r²SCAN+rVV10": [8.3, 9.1, 9.7], "optB88-vdW": [8.7, 9.4, 10.0], "RPBE": [8.6, 9.3, 9.9], "range": [0.5, 0.4, 0.3], "range_without_RPBE": [0.5, 0.4, 0.3]}}}, "in_rev-vdW-DF2": {"apart": {"AlH(dmap)*": "Al to 4 Al and 1 Ni; O to 1 Al; H to 1 Al", "Al(dmap)*": "Al to 4 Al; O to 1 Al", "H*": "H to 1 Al"}, "along_the_path": {"before": {"eV_against_the_top_on_the_structures_mesh": -0.42, "parting_Al1–H21_Å": 1.82, "bonded": "Al to 4 Al and 1 Ni; O to 1 Al; H to 1 Al"}, "top": {"eV_against_the_top_on_the_structures_mesh": 0.0, "parting_Al1–H21_Å": 3.16, "bonded": "Al to 4 Al; O to 1 Al; H to 1 Al"}, "after": {"eV_against_the_top_on_the_structures_mesh": -0.37, "parting_Al1–H21_Å": 4.46, "bonded": "Al to 4 Al; O to 1 Al; H to 1 Al"}}, "at_the_top": {"bonds_to_the_slab_Å": {"Al1–Al(s)": [2.51, 2.54, 2.89, 2.94], "O8–Al(s)": [1.89], "H21–Al(s)": [1.69]}, "own_bonds_Å": {"C2–C6": 1.52, "Al1–O8": 1.91, "C6–O8": 1.44, "C6–C9": 1.53, "Al1–N12": 2.08, "C9–N12": 1.49, "N12–C13": 1.48, "N12–C17": 1.48}, "bader_charge_e": "not given, as its basins were doubtful", "work_function_eV": {"clean": 4.22, "with_it": 2.42}, "largest_move_of_a_slab_atom_Å": 0.18, "wavenumbers_cm-1": "450i 39 43 68 104 134 150 159 177 240 243 248 253 295 302 356 402 410 474 490 522 577 581 815 849 900 919 985 1000 1049 1071 1081 1111 1163 1174 1230 1261 1290 1314 1350 1359 1392 1412 1413 1424 1426 1429 1438 1443 1448 1450 2867 2914 2920 2924 2928 2991 2998 3005 3006 3008 3035 3038", "structure_Å": "Al1 0.00 0.00 1.70; C2 3.80 -0.03 3.43; H3 4.11 0.32 4.42; H4 4.47 0.42 2.68; H5 3.91 -1.12 3.37; C6 2.36 0.38 3.15; H7 2.28 1.48 3.15; O8 1.90 -0.12 1.88; C9 1.41 -0.24 4.18; H10 1.57 -1.33 4.18; H11 1.59 0.15 5.19; N12 -0.01 0.00 3.78; C13 -0.91 -1.06 4.30; H14 -0.58 -2.03 3.90; H15 -0.89 -1.07 5.40; H16 -1.93 -0.87 3.94; C17 -0.48 1.34 4.24; H18 0.19 2.12 3.87; H19 -1.48 1.53 3.82; H20 -0.52 1.36 5.34; H21 0.14 -3.15 1.44; Al(s) -1.78 -0.74 0.04; Al(s) 0.63 -2.34 0.03; Al(s) -0.12 1.89 0.05; Al(s) 2.38 0.12 0.07"}}, "run_times": ["a search for a fragment's poses with the learned potential PET-MAD (105 atoms): 949 s on 16 vCPUs (Intel Xeon).", "a search for a step's saddles with the learned potential PET-MAD (105 atoms): 2,074 s on 16 vCPUs (AMD EPYC).", "rev-vdW-DF2 search for a saddle and its ends in our DFT code, with the learned potential PET-MAD choosing the steps (105 atoms): 1,238 s on 16 vCPUs (Intel Xeon).", "rev-vdW-DF2 relaxation of a slab in our DFT code (84 atoms): 53 s on 16 vCPUs (Intel Xeon).", "rev-vdW-DF2 single point on a slab in our DFT code, with a search for lower electronic states, 3 runs (84 to 105 atoms): 37 to 420 s each on 16 vCPUs (AMD EPYC, Intel Xeon).", "r²SCAN+rVV10 single point on a slab in our DFT code, with a search for lower electronic states, 2 runs (84 to 105 atoms): 130 to 482 s each on 16 vCPUs (AMD EPYC, Intel Xeon).", "optB88-vdW single point on a slab in our DFT code, with a search for lower electronic states, 2 runs (84 to 105 atoms): 73 to 80 s each on 16 vCPUs (Intel Xeon).", "RPBE single point on a slab in our DFT code, with a search for lower electronic states, 2 runs (84 to 105 atoms): 38 to 44 s each on 16 vCPUs (AMD EPYC, Intel Xeon).", "searches for saddles and their ends with a learned potential, and not DFT (105 atoms): 30 s on one shared H100.", "rev-vdW-DF2 force constants of an adsorbate by finite differences in our DFT code, 4 runs (105 atoms): 384 to 1,073 s each on 16 vCPUs (AMD EPYC, Intel Xeon)."]}